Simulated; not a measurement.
{"formula": "C17H11N3", "space_group": "P-1", "property": "spin–orbit splittings at the band edges", "method": {"name": "r²SCAN with spin–orbit coupling", "program": "dft", "known_error": "In our tests on 11 semiconductors with no atom heavier than tellurium, r²SCAN's split-off energies were typically 5% under the measured ones (in Carrier and Wei, arXiv:cond-mat/0403409), while its gaps are usually too narrow, and its spin splittings have had only one test against measurement (Sakano et al., arXiv:1205.3005)."}, "notes": ["The bands, and so the gap, were made self-consistent with spin–orbit coupling, with no atom moved.", "The crystal has an inversion, which with time reversal keeps every level twofold, so no band's spins are split.", "Coordinates of k are in the reciprocal axes of the conventional cell.", "The remaining notes are on the crystal's structure and ground state.", "In a crystal of molecules, the gap in r²SCAN+rVV10 was typically 35 to 45% narrower than by G₀W₀ in our tests."], "structure": {"cell": {"a": 6.953, "b": 8.527, "c": 11.659, "alpha": 78.81, "beta": 75.42, "gamma": 64.58}, "sites": [["C", "2i", 0.0139, 0.2758, 0.253], ["C", "2i", 0.0026, 0.3007, 0.4573], ["C", "2i", 0.1103, 0.292, 0.3394], ["C", "2i", 0.1381, 0.8799, 0.21], ["C", "2i", 0.1732, 0.1538, 0.0711], ["C", "2i", 0.1804, 0.7057, 0.2059], ["C", "2i", 0.1863, 0.9728, 0.1033], ["C", "2i", 0.2032, 0.7019, 0.5104], ["C", "2i", 0.1929, 0.727, 0.7149], ["C", "2i", 0.2557, 0.1676, 0.9415], ["C", "2i", 0.2665, 0.6321, 0.0982], ["C", "2i", 0.2702, 0.3077, 0.8628], ["C", "2i", 0.276, 0.8848, 0.9993], ["C", "2i", 0.2996, 0.7158, 0.597], ["C", "2i", 0.3166, 0.0073, 0.8982], ["C", "2i", 0.3464, 0.278, 0.7432], ["C", "2i", 0.408, 0.1123, 0.7096], ["H", "2i", 0.0794, 0.3111, 0.5243], ["H", "2i", 0.0689, 0.9393, 0.293], ["H", "2i", 0.1436, 0.6261, 0.2856], ["H", "2i", 0.2218, 0.4342, 0.8929], ["H", "2i", 0.2713, 0.2923, 0.3125], ["H", "2i", 0.2882, 0.6924, 0.4188], ["H", "2i", 0.2683, 0.7364, 0.7827], ["H", "2i", 0.2963, 0.4971, 0.0948], ["H", "2i", 0.3584, 0.3827, 0.6762], ["H", "2i", 0.4604, 0.7169, 0.5729], ["H", "2i", 0.4728, 0.0874, 0.6167], ["N", "2i", 0.1145, 0.28, 0.1333], ["N", "2i", 0.3157, 0.7196, 0.9942], ["N", "2i", 0.3947, 0.9756, 0.7851]], "relaxed_in": "r²SCAN+rVV10", "starting_structure": "a measured one from the Crystallography Open Database"}, "values": {"r²SCAN_gap_without_the_coupling_eV": 2.13, "r²SCAN_gap_with_the_coupling_eV": 2.13, "valence_top_at": "near k = (0.42, 0.5, 0.5)", "conduction_bottom_at": "zone-boundary point k = (0, 0.5, 0.5)", "valence_spin_splitting_meV": 0, "valence_spin_splitting_coefficient_α_eV_Å": 0, "conduction_spin_splitting_meV": 0, "conduction_spin_splitting_coefficient_α_eV_Å": 0}, "ground_state": {"method": "r²SCAN+rVV10", "program": "dft", "energy_above_hull_meV_per_atom": 233, "magnetic_order": "none"}, "notes_on_the_results": {"notes": ["Without the coupling, neither edge is a threefold level that lies clear of the other bands, so no split-off energy is given.", "The remaining notes are on the crystal's structure and ground state.", "Its volume ends 7% smaller than in the measured structure from which it began. The calculation leaves out thermal and zero-point expansion."]}, "run_times": {"this_property": ["r²SCAN single point, 2 runs (62 atoms): 12 s (18 k-points) and 17 s (80 k-points) on 16 vCPUs.", "r²SCAN single point with band energies, 3 runs (62 atoms, 18 k-points): from 6 s (bands at 14 k-points) to 16 s (bands at 53 k-points) on 16 vCPUs, summing to 32 s.", "r²SCAN+SOC single point with band energies (62 atoms, 18 k-points, with a search for the band edges over many further k-points): 27 s on 16 vCPUs (AMD EPYC).", "Together these used 23 vCPU-minutes."]}}